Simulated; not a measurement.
{"formula": "Eu(SO4)(OH)", "space_group": "P2_1/c", "property": "band gap and magnetic moments under pressure", "method": {"name": "r²SCAN, from cells of slightly less and more volume with the shape and atoms relaxed, at 0 K", "program": "dft", "known_error": "In our tests of r²SCAN on nine mostly stiff crystals without moments, the gap's dE/d ln V was on average 1.0 eV from the measured one and its dE/dP 7 meV per GPa, though a soft crystal's error per GPa can be many times that, and those tests say nothing of a magnet's slopes."}, "notes": ["The remaining notes are on the crystal's structure and ground state.", "r²SCAN puts Eu's filled 4f levels too high, which narrows the gap of a compound of divalent Eu or closes it, and its volume can be 5% too small. It also binds trivalent Eu too weakly, by about 0.6 eV for each Eu atom beyond its usual error, in our test against measurement.", "Beside the open 4f shell of trivalent Ce, Eu or Yb, the gap in r²SCAN usually opens at the 4f levels, and was 4 to 8 times too narrow in our tests on five oxides.", "r²SCAN can choose the wrong magnetic order, or give one to a crystal that really has none."], "caution": "The crystal's structure or ground state is in some doubt; see the notes after the results.", "structure": {"cell": {"a": 4.456, "b": 12.336, "c": 6.984, "beta": 111.12}, "sites": [["Eu", "4e", 0.1614, 0.063, 0.3015], ["H", "4e", 0.2064, 0.6533, -0.028], ["S", "4e", 0.4104, 0.1466, 0.892], ["O", "4e", 0.1969, 0.0692, 0.9506], ["O", "4e", 0.2377, 0.2493, 0.8268], ["O", "4e", 0.2287, 0.5829, 0.0379], ["O", "4e", 0.297, 0.6649, 0.4295], ["O", "4e", 0.4802, 0.0984, 0.7196]], "relaxed_in": "r²SCAN", "starting_structure": "a measured one from the Crystallography Open Database"}, "values": {"gap_slope_with_pressure_meV_per_GPa": null, "gap_slope_with_log_volume_eV": null, "least_direct_gap_slope_with_log_volume_eV": null, "log_moment_slope_with_log_volume": null, "hydrostatic_bulk_modulus_GPa": null}, "ground_state": {"method": "r²SCAN", "program": "dft", "energy_above_hull_meV_per_atom": 0, "band_gap_eV": 0.43, "magnetic_order": "ferromagnetic", "kind_of_order_is_decided_in_this_method": false}, "notes_on_the_results": {"notes": ["Under pressure the cell's shape doesn't follow smoothly, so the numbers that follow may be far off, and don't count as results. With 2% less and more volume (steps of 0.02 in ln V), and the shape and atoms relaxed, in the same magnetic order, the pressure changes by +1.70 and −1.44 GPa, which is a bulk modulus of 78.4 GPa. Each 1% of volume changes a by 0.19%, b by 0.23% and c by 0.52%, and the angles too. The r²SCAN gap changes by +33 meV when squeezed and by −37 meV when stretched, so dE/d ln V is −1.75 eV and dE/dP is 22.3 meV per GPa. The least direct gap changes by +47 meV when squeezed and by −46 meV when stretched, so its dE/d ln V is −2.34 eV and its dE/dP is 29.9 meV per GPa. The integral of the spin density's size, which is 0.79 μB per atom, changes by −0.28% when squeezed and by +0.31% when stretched, so d ln m/d ln V is 0.15. The net moment doesn't change.", "The remaining notes are on the crystal's structure and ground state.", "Its Eu has a moment of about 6 μB, which marks it as trivalent, or nearly so. The real trivalent ion has no moment in its ground state, since its orbital moment, which is left out here, cancels its spin. r²SCAN also puts its one empty majority-spin 4f level at or just above the Fermi level, which closes any real gap or makes it far too narrow.", "The magnetic order is undecided, since the lowest states are too close to rank with confidence."]}, "run_times": {"this_property": ["r²SCAN relaxation in a fixed cell, 9 runs (32 atoms, 108 k-points, spin-polarised): from 52 s (2 steps) to 2.3 min (6 steps) on 16 vCPUs (AMD EPYC), summing to 14 min.", "r²SCAN single point with band energies, 3 runs (32 atoms, 108 k-points, spin-polarised): from 25 s (bands at 45 k-points) to 42 s (bands at 37 k-points) on 16 vCPUs (AMD EPYC), summing to 98 s.", "Together these used 4.1 vCPU-hours."]}}